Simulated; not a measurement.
{"formula": "Y2PtAl6Si4", "space_group": "R-3m", "property": "relaxed structure and formation energy", "method": {"name": "r²SCAN", "program": "dft", "known_error": "On alloys and other crystals with few anions or none in our tests, it missed measured formation enthalpies by 0.05 eV per atom and volumes by 1.5% on average. Its competing phases and elements may have used one too. Put on one zero, their energies agreed within 0.13 meV per atom in nine of ten, but about one magnetic run in fifty ended in another state."}, "notes": ["A learned potential took the relaxation's first steps, and DFT finished it. No distortion of lower symmetry was looked for, except any that an order of spins or orbitals brings, so the crystal may be unstable against one.", "The values with spin–orbit coupling rest on a further run, with no atom moved. All the others leave it out.", "The hull is built from a list of measured and predicted phases of these elements, in the same method. Most of those were relaxed by a learned potential and then loosely by DFT, which in a few left the potential's cell as it was.", "In our tests the cohesive energies of 22 transition metals missed by 0.4 eV per atom on average, and a compound carries its elements' errors in proportion.", "The states at the Fermi level are averaged over about 0.1 eV.", "A label such as Al1 counts that element's sites, in the structure's order.", "The formation energy is relative to hcp Y (ferromagnetic in r²SCAN, unlike the real metal; the moments lower that metal by about 40 meV per Y atom), fcc Pt, fcc Al and diamond Si.", "Our list of phases has no other structure of this formula, so none was compared."], "structure": {"cell": {"a": 4.149, "c": 50.914}, "sites": [["Y", "6c", 0, 0, 0.4336], ["Pt", "3a", 0, 0, 0], ["Al", "6c", 0, 0, 0.0495], ["Al", "6c", 0, 0, 0.1848], ["Al", "6c", 0, 0, 0.3183], ["Si", "6c", 0, 0, 0.1352], ["Si", "6c", 0, 0, 0.2664]], "relaxed_in": "r²SCAN", "before_relaxation": {"source": "a calculated one, made by putting other elements into a structure from the Materials Project or the Crystallography Open Database and relaxing it with the learned potential PET-OMat", "space_group": "R-3m", "cell": {"a": 4.224, "c": 49.436}, "sites": [["Y", "6c", 0, 0, 0.4338], ["Pt", "3a", 0, 0, 0], ["Al", "6c", 0, 0, 0.0519], ["Al", "6c", 0, 0, 0.1858], ["Al", "6c", 0, 0, 0.3179], ["Si", "6c", 0, 0, 0.135], ["Si", "6c", 0, 0, 0.2673]]}}, "values": {"formation_energy_eV_per_atom": -0.579, "energy_above_hull_meV_per_atom": 0, "cohesive_energy_eV_per_atom": 4.74, "band_gap_eV": 0.0, "states_at_fermi_level_per_eV_per_atom": 0.21, "unenhanced_sommerfeld_coefficient_mJ_per_K2_per_mol_of_atoms": 0.5, "density_g_per_cm3": 4.25, "volume_Å3_per_atom": 19.46, "magnetic_order": "none", "formation_energy_with_spin_orbit_eV_per_atom": -0.579, "band_gap_with_spin_orbit_eV": 0.0, "states_at_fermi_level_with_spin_orbit_per_eV_per_atom": 0.21, "dimensions_of_bonding": 3, "is_polar": false, "nearest_neighbours_Å": {"Al–Si": 2.49, "Pt–Al": 2.52, "Y–Si": 2.94}, "neighbours": {"Y": "6 Si (3 at 2.94 and 3 at 2.98 Å) and 6 Al (3 at 3.43 and 3 at 3.52 Å)", "Pt": "8 Al at 2.52 Å [cube]", "Al1": "1 Pt at 2.52 Å, 3 Si at 2.55 Å and 3 Al at 2.97 Å", "Al2": "4 Si (3 at 2.49 and 1 at 2.53 Å), 3 Al at 3.03 Å and 3 Y at 3.43 Å", "Al3": "3 Pt at 2.52 Å, 1 Si at 2.64 Å and 6 Al (3 at 2.84 and 3 at 2.97 Å)", "Si1": "4 Al (3 at 2.49 and 1 at 2.53 Å) and 3 Y at 2.98 Å", "Si2": "4 Al (3 at 2.55 and 1 at 2.64 Å) and 3 Y at 2.94 Å"}, "lowest_mixture_of_other_formulas": [{"formula": "YAl2Si2", "space_group": "P-3m1", "share_of_atoms": 0.598, "formation_energy_eV_per_atom": -0.414, "structure_is_from": "the Materials Project"}, {"formula": "Y4Pt9Al24", "space_group": "P-1", "share_of_atoms": 0.316, "formation_energy_eV_per_atom": -0.993, "structure_is_by_analogy": true}, {"formula": "Si", "share_of_atoms": 0.068}, {"formula": "Al", "share_of_atoms": 0.017}], "energy_above_that_mixture_meV_per_atom": -17}, "notes_on_the_results": {"notes": ["The relaxed crystal is itself among the listed phases, one built by analogy with a form of Tb₂PtAl₆Si₄.", "No lower state came from starting with parallel or opposed spins."]}, "run_times": {"relaxation_and_ground_state": ["The learned potential PET-MAD, first guess at the structure, which DFT may not use (13 atoms): 17 s on 4 vCPUs (AMD EPYC).", "r²SCAN single point, 8 runs (13 atoms): from 7 s (169 k-points, light settings) to 18 s (169 k-points, spin-polarised, light settings) on 4 vCPUs, summing to 1.7 min.", "r²SCAN single point, 4 runs (26 atoms, spin-polarised, light settings): from 9 s (100 k-points) to 28 s (98 k-points) on 16 vCPUs (AMD EPYC), summing to 77 s.", "r²SCAN relaxation (13 atoms, 196 k-points, 5 steps): 11 s on 16 vCPUs (AMD EPYC).", "r²SCAN single point with band energies (13 atoms, 200 k-points, bands at 111 k-points): 10 s on 16 vCPUs (AMD EPYC).", "r²SCAN single point with density of states (13 atoms, 100 k-points, 800-point k-mesh for the density of states): 7 s on 16 vCPUs (AMD EPYC).", "r²SCAN+SOC single point with density of states (13 atoms, 100 k-points, 800-point k-mesh for the density of states): 16 s on 16 vCPUs (AMD EPYC).", "Together these used 40 vCPU-minutes."]}}